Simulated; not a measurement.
{"formula": "Mn3Ge5Br16", "space_group": "Cm", "property": "orbital make-up of the electronic states", "method": {"name": "r²SCAN+U+rVV10 (U = 1.7 eV on Mn), with Löwdin's projections of the states", "program": "our DFT code", "known_error": "In our tests on eleven compounds of Cr to Ni, VASP's U, which acts on other orbitals than our DFT code's, gave the d states 1 to 9 points more of the valence edge, in one made the lowest empty state another band's, and moved the d states' centre up by up to 0.4 eV and the anion's p down by up to 0.6 in the five where those were compared, while another choice of orbitals often changes a share by 10 to 60% of itself."}, "notes": ["Our DFT code projects the states on free atoms' orbitals, made orthogonal by Löwdin's method, and our own script averages over energy, so counts and shares are approximate.", "A shell's centre is the mean energy of the middle 80% of its filled states, over all its element's atoms, and its marks are the means around their 10% and 90% points. Its count includes its share of the bonds, so a formally empty shell has one too.", "Energies are from the valence-band top, and states are counted down to −12 eV, or −17 for Ge 4s, Ge 4p and Br 4p. A shell may have gaps between its marks, so its centre is a mean and needn't be a level. Weight in a distant band can pull a mark far out, and the centre too.", "The U lowers the filled states of the shell that it acts on and raises the empty ones, so these figures depend on its size.", "The shares of the highest filled and the lowest empty state are means over any states that are degenerate with them. Those within 0.3 eV can differ, since a flatter band nearby can outweigh that state.", "The rest of the states lies in shells that aren't named, such as most elements' outer s, or in no orbital, as between the atoms. Most metals' empty p shells aren't projected on, so their neighbours' counts and shares take in part of that weight.", "These states are calculated without spin–orbit coupling, which would split Br 4p.", "The remaining notes are on the crystal's structure and ground state.", "In our tests on five chlorides and bromides, the gap in r²SCAN with a U was up to 1.5 eV too narrow.", "r²SCAN+U+rVV10 can choose the wrong magnetic order, or give one to a crystal that really has none."], "caution": "The crystal's structure or ground state is in some doubt; see the notes after the results.", "structure": {"cell": {"a": 13.809, "b": 7.889, "c": 12.843, "beta": 90.37}, "sites": [["Mn", "2a", 0, 0, 0], ["Mn", "4b", 0.0791, 0.2509, 0.5039], ["Ge", "2a", 0.3219, 0, 0.5084], ["Ge", "2a", 0.4974, 0, 0.2583], ["Ge", "2a", 0.839, 0, 0.756], ["Ge", "4b", 0.2462, 0.2467, 0.0055], ["Br", "2a", 0.1602, 0, 0.3849], ["Br", "2a", 0.1613, 0, 0.8792], ["Br", "2a", 0.3266, 0, 0.1302], ["Br", "2a", 0.5051, 0, 0.6215], ["Br", "2a", 0.6584, 0, 0.3818], ["Br", "2a", 0.6717, 0, 0.8693], ["Br", "2a", 0.8425, 0, 0.1232], ["Br", "2a", 1.0029, 0, 0.6151], ["Br", "4b", 0.0855, 0.2411, 0.1155], ["Br", "4b", 0.2415, 0.2408, 0.6199], ["Br", "4b", 0.4223, 0.2633, 0.8707], ["Br", "4b", 0.4261, 0.2493, 0.3714]], "relaxed_in": "r²SCAN+U+rVV10 (U = 1.7 eV on Mn)", "starting_structure": "a calculated one from the Alexandria database"}, "values": {"filled_shells": {"Mn 3d": {"electrons_per_atom": 5.2, "centre_eV": -3.64, "lower_mark_eV": -4.5, "upper_mark_eV": -1.5}, "Ge 4s": {"electrons_per_atom": 2.0, "centre_eV": -6.14, "lower_mark_eV": -9.2, "upper_mark_eV": -0.3}, "Ge 4p": {"electrons_per_atom": 1.7, "centre_eV": null, "lower_mark_eV": null, "upper_mark_eV": -2.0}, "Br 4p": {"electrons_per_atom": 5.4, "centre_eV": -2.44, "lower_mark_eV": -4.4, "upper_mark_eV": -0.8}}, "shares_within_0.3_eV_of_the_valence_band_top_percent": {"Br 4p": 70, "Ge 4s": 24, "Ge 4p": 2, "Mn 3d": 2, "the rest": 1}, "shares_within_0.3_eV_of_the_conduction_band_bottom_percent": {"Ge 4p": 70, "Br 4p": 14, "Mn 3d": 3, "the rest": 12}, "shares_of_the_highest_filled_state_percent": {"Br 4p": 70, "Ge 4s": 25, "Ge 4p": 3, "Mn 3d": 1, "the rest": 1}, "shares_of_the_lowest_empty_state_percent": {"Ge 4p": 75, "Br 4p": 11, "Mn 3d": 1, "the rest": 13}, "other_spins_edge_below_the_valence_band_top_eV": 0.0, "other_spins_edge_above_the_conduction_band_bottom_eV": 0.0, "top_and_bottom_have_opposite_spins": false}, "ground_state": {"method": "r²SCAN+U+rVV10", "program": "our DFT code", "energy_above_hull_meV_per_atom": 21, "magnetic_order": "ferrimagnetic", "kind_of_order_is_decided_in_this_method": false}, "notes_on_the_results": {"notes": ["Part of Ge 4p lies far down, among the s bands, which pull its lower mark down to −14.4 eV, and can pull its centre too, which comes out at −4.49 eV, so neither is given as a value.", "The remaining notes are on the crystal's structure and ground state.", "The crystal's strongest bonds, judged by their lengths, formed layers before its relaxation, and now form a three-dimensional network.", "The magnetic order is undecided, since the lowest states are too close to rank with confidence."]}, "run_times": {"this_property": ["Our DFT code, r²SCAN+U+rVV10 single point with density of states (24 atoms, 48 k-points, 320-point k-mesh for the density of states, spin-polarised): 8.1 min on 16 vCPUs (Intel Xeon)."]}}